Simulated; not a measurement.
{"material": "TiN(001) on Ti-ended TiB₂(0001) (aluminium diboride structure)", "family": "metal films on borides", "design": {"metal": "TiN(001)", "substrate": "TiB2(0001):Ti"}, "interface": "TiN(001) on Ti-ended TiB₂(0001) (aluminium diboride structure)", "metal_structure": "rock salt", "model": "A clean film on a clean face, at 0 K. It is strained to a common cell with at least six of its atoms to a layer, and never to a smaller one or a multiple of that, even where the two lattices match, so it usually meets the face at many different sites. The work of adhesion is the work to part them, or twice the metal's surface energy if that is less. The contact angle follows from it by the Young–Dupré equation.", "method": "r²SCAN+rVV10 with PAW at 450 eV, in the DFT code. The learned potential PET-MAD searched for the face's reconstruction and the film's placing, and DFT relaxed the lowest that it found, with the ceramic's lower half held and the film's outer layers rigid. There is no dipole correction. Each material's crystal and surface energy, and an insulator's band edges, were calculated once beforehand, and aren't among this design's timed runs.", "check_against_measurements": {"summary": "The work of adhesion was compared with published wetting, mostly read at second hand (Samsonov 1973, Passerone 2006 and 2007, and others). Nearly all is of liquid drops, whose works were divided by 0.78, the median ratio of the liquids' measured tensions to the calculated surface energies. On 18 pairs, changes were 1.21 J/m² off, against 1.36 for predicting none. All 18 were calculated to wet fully, though 13 were measured at over 90°, perhaps on oxidised faces. Each value is then twice the metal's surface energy, whatever the substrate. With one disputed pair, Cu on TiB₂, the method is no better than predicting no change. The height is unchecked. Those pairs are all on TiB₂, ZrB₂ and HfB₂, so the other borides are unchecked, as are films of Sb, Bi and compounds.", "properties": {"work of adhesion": {"bar": "missed, with an error in a change of 1.21 J/m² where at most 0.45 was allowed, and 55% of signs right where 80% were needed", "least_change_taken_as_resolved": "1.3 J/m²"}}}, "warnings": ["The film is perfectly ordered, and none of its elements is let gather at a face. Its contact angle is only formal."], "caution": "Some of these results are doubtful; see the notes after them.", "work_of_adhesion_J_per_m2": 3.15, "work_to_part_J_per_m2": 3.15, "work_to_part_before_sides_relax_J_per_m2": 4.84, "work_to_part_by_PET_MAD_J_per_m2": 2.79, "given_back_as_sides_relax_J_per_m2": {"film": 1.51, "ceramic": 0.18}, "contact_angle_degrees": 40, "metal_surface_energy_J_per_m2": 1.78, "ceramic_surface_energy_mean_of_both_faces_J_per_m2": 4.68, "first_layer_above_highest_ceramic_atom_angstrom": 2.04, "first_layer_to_nearest_ceramic_atom": {"N–Ti": {"least_angstrom": 2.11, "mean_angstrom": 2.26, "film_atoms": 11, "film_atoms_near_the_least": 10, "near_means_within_angstrom": 0.35}, "N–B": {"least_angstrom": 3.03, "mean_angstrom": 3.62, "film_atoms": 11, "film_atoms_near_the_least": 4, "near_means_within_angstrom": 0.35}, "Ti–Ti": {"least_angstrom": 2.56, "mean_angstrom": 2.69, "film_atoms": 11, "film_atoms_near_the_least": 11, "near_means_within_angstrom": 0.35}, "Ti–B": {"least_angstrom": 3.94, "mean_angstrom": 4.0, "film_atoms": 11, "film_atoms_near_the_least": 10, "near_means_within_angstrom": 0.35}}, "in_the_top_angstrom_of_a_cell_of_the_bare_face": "1 Ti", "area_angstrom2": 94.9, "film_principal_strains": [0.0117, -0.0442], "angle_as_laid_between_film_shortest_in_plane_bond_and_face_shortest_repeat_degrees": 3.2, "k_mesh": [3, 3, 1], "structure_relaxed_by_PET_MAD": {"cell_angstrom": [[-4.534, 7.853, 0.0], [-7.556, -7.853, 0.0], [0.0, 0.0, 27.698]], "elements": ["Ti", "Ti", "Ti", "Ti", "Ti", "Ti", "Ti", "Ti", "Ti", "Ti", "Ti", "Ti", "B", "B", "B", "B", "B", "B", "B", "B", "B", "B", "B", "B", "B", "B", "B", "B", "B", "B", "B", "B", "B", "B", "B", "B", "Ti", "Ti", "Ti", "Ti", "Ti", "Ti", "Ti", "Ti", "Ti", "Ti", "Ti", "Ti", "B", "B", "B", "B", "B", "B", "B", "B", "B", "B", "B", "B", "B", "B", "B", "B", "B", "B", "B", "B", "B", "B", "B", "B", "Ti", "Ti", "Ti", "Ti", "Ti", "Ti", "Ti", "Ti", "Ti", "Ti", "Ti", "Ti", "B", "B", "B", "B", "B", "B", "B", "B", "B", "B", "B", "B", "B", "B", "B", "B", "B", "B", "B", "B", "B", "B", "B", "B", "Ti", "Ti", "Ti", "Ti", "Ti", "Ti", "Ti", "Ti", "Ti", "Ti", "Ti", "N", "N", "N", "N", "N", "N", "N", "N", "N", "N", "N", "Ti", "Ti", "Ti", "Ti", "Ti", "Ti", "Ti", "Ti", "Ti", "Ti", "Ti", "N", "N", "N", "N", "N", "N", "N", "N", "N", "N", "N", "Ti", "Ti", "Ti", "Ti", "Ti", "Ti", "Ti", "Ti", "Ti", "Ti", "Ti", "N", "N", "N", "N", "N", "N", "N", "N", "N", "N", "N", "Ti", "Ti", "Ti", "Ti", "Ti", "Ti", "Ti", "Ti", "Ti", "Ti", "Ti", "N", "N", "N", "N", "N", "N", "N", "N", "N", "N", "N"], "positions_angstrom": [[-9.045, -0.161, 13.379], [-7.673, 2.6, 13.568], [-6.012, 5.37, 13.484], [-7.396, -2.632, 13.576], [-6.043, -0.001, 13.406], [-4.691, 2.633, 13.576], [-10.504, -2.572, 13.417], [-6.074, -5.367, 13.48], [-4.414, -2.596, 13.568], [-3.042, 0.162, 13.379], [-9.138, -5.282, 13.416], [-12.088, 0.002, 13.333], [-9.033, -1.78, 11.856], [-7.561, 0.863, 11.88], [-6.065, 3.511, 11.933], [-7.542, -4.372, 11.902], [-6.016, -1.76, 11.896], [-4.559, 0.905, 11.823], [-3.046, 3.504, 11.902], [-10.572, 0.849, 11.852], [-4.53, -4.372, 11.915], [-3.02, -1.724, 11.887], [-1.525, 0.896, 11.782], [-4.524, 6.109, 11.862], [-7.53, -0.903, 11.823], [-6.073, 1.762, 11.898], [-4.548, 4.374, 11.905], [-6.023, -3.51, 11.932], [-4.528, -0.862, 11.88], [-3.055, 1.78, 11.855], [-9.042, -3.504, 11.903], [-9.068, 1.725, 11.888], [-7.558, 4.374, 11.916], [-1.516, -0.847, 11.853], [-7.564, -6.108, 11.862], [-10.563, -0.895, 11.783], [-9.058, -0.008, 10.258], [-7.561, 2.623, 10.285], [-6.05, 5.237, 10.28], [-7.538, -2.634, 10.275], [-6.045, 0.001, 10.265], [-4.551, 2.636, 10.275], [-3.018, 5.224, 10.267], [-6.039, -5.235, 10.279], [-4.528, -2.621, 10.285], [-3.031, 0.009, 10.258], [-1.514, 2.631, 10.266], [0.0, 0.001, 10.255], [-9.068, -1.745, 8.652], [-7.556, 0.872, 8.652], [-6.045, 3.49, 8.652], [-7.556, -4.363, 8.652], [-6.045, -1.745, 8.652], [-4.534, 0.872, 8.652], [-3.022, 3.49, 8.652], [-10.579, 0.872, 8.652], [-4.534, -4.363, 8.652], [-3.022, -1.745, 8.652], [-1.511, 0.872, 8.652], [-4.534, 6.108, 8.652], [-7.556, -0.872, 8.652], [-6.045, 1.745, 8.652], [-4.534, 4.363, 8.652], [-6.045, -3.49, 8.652], [-4.534, -0.872, 8.652], [-3.022, 1.745, 8.652], [-9.068, -3.49, 8.652], [-9.068, 1.745, 8.652], [-7.556, 4.363, 8.652], [-1.511, -0.872, 8.652], [-7.556, -6.108, 8.652], [-10.579, -0.872, 8.652], [-9.068, -0.0, 6.996], [-7.556, 2.618, 6.996], [-6.045, 5.235, 6.996], [-7.556, -2.618, 6.996], [-6.045, 0.0, 6.996], [-4.534, 2.618, 6.996], [-3.022, 5.235, 6.996], [-6.045, -5.235, 6.996], [-4.534, -2.618, 6.996], [-3.022, 0.0, 6.996], [-1.511, 2.618, 6.996], [0.0, 0.0, 6.996], [-9.068, -1.745, 5.5], [-7.556, 0.872, 5.5], [-6.045, 3.49, 5.5], [-7.556, -4.363, 5.5], [-6.045, -1.745, 5.5], [-4.534, 0.872, 5.5], [-3.022, 3.49, 5.5], [-10.579, 0.872, 5.5], [-4.534, -4.363, 5.5], [-3.022, -1.745, 5.5], [-1.511, 0.872, 5.5], [-4.534, 6.108, 5.5], [-7.556, -0.873, 5.5], [-6.045, 1.745, 5.5], [-4.534, 4.363, 5.5], [-6.045, -3.49, 5.5], [-4.534, -0.873, 5.5], [-3.022, 1.745, 5.5], [-9.068, -3.49, 5.5], [-9.068, 1.745, 5.5], [-7.556, 4.363, 5.5], [-1.511, -0.873, 5.5], [-7.556, -6.108, 5.5], [-10.579, -0.873, 5.5], [-14.99, -0.788, 15.829], [-10.448, 6.437, 15.861], [-9.741, 3.632, 15.841], [-12.556, 2.961, 15.844], [-15.355, 2.036, 15.818], [-18.266, 1.416, 15.861], [-13.361, 5.814, 15.816], [-16.156, 4.889, 15.847], [-14.44, -3.631, 15.842], [-13.724, 8.639, 15.828], [-12.091, -0.001, 15.945], [-16.224, -2.451, 15.743], [-11.571, 4.731, 15.802], [-10.876, 1.853, 15.718], [-13.606, 0.913, 14.792], [-16.623, 0.575, 14.804], [-12.086, 7.275, 14.801], [-14.357, 3.924, 15.53], [-17.143, 3.122, 15.798], [-7.957, 2.45, 15.743], [-15.102, 6.943, 14.792], [-13.301, -1.855, 15.72], [-13.263, -1.793, 17.905], [-16.163, -2.477, 17.901], [-8.021, 2.475, 17.903], [-10.92, 1.791, 17.904], [-13.818, 1.06, 18.042], [-16.686, 0.34, 18.045], [-11.502, 4.682, 17.93], [-14.359, 3.925, 17.888], [-17.216, 3.169, 17.928], [-12.031, 7.511, 18.045], [-14.898, 6.789, 18.042], [-14.977, -0.733, 17.933], [-10.319, 6.422, 17.961], [-9.756, 3.579, 17.926], [-12.63, 2.872, 17.94], [-15.504, 2.134, 17.949], [-18.394, 1.428, 17.961], [-13.209, 5.716, 17.947], [-16.083, 4.978, 17.941], [-14.423, -3.582, 17.926], [-13.737, 8.583, 17.933], [-12.09, -0.001, 17.943], [-14.976, -0.715, 20.085], [-10.304, 6.424, 20.085], [-9.755, 3.568, 20.085], [-12.64, 2.854, 20.085], [-15.525, 2.141, 20.085], [-18.41, 1.427, 20.085], [-13.19, 5.71, 20.085], [-16.075, 4.996, 20.085], [-14.426, -3.57, 20.085], [-13.739, 8.566, 20.085], [-12.09, -0.001, 20.085], [-16.144, -2.5, 20.085], [-11.472, 4.639, 20.085], [-10.923, 1.784, 20.085], [-13.808, 1.07, 20.085], [-16.693, 0.356, 20.085], [-12.022, 7.495, 20.085], [-14.357, 3.925, 20.085], [-17.243, 3.212, 20.085], [-8.038, 2.498, 20.085], [-14.907, 6.781, 20.085], [-13.258, -1.786, 20.085], [-13.258, -1.786, 22.198], [-16.144, -2.5, 22.198], [-8.038, 2.498, 22.198], [-10.923, 1.784, 22.198], [-13.808, 1.07, 22.198], [-16.693, 0.356, 22.198], [-11.472, 4.639, 22.198], [-14.357, 3.925, 22.198], [-17.243, 3.212, 22.198], [-12.022, 7.495, 22.198], [-14.907, 6.781, 22.198], [-14.976, -0.715, 22.198], [-10.304, 6.424, 22.198], [-9.755, 3.568, 22.198], [-12.64, 2.854, 22.198], [-15.525, 2.141, 22.198], [-18.41, 1.427, 22.198], [-13.19, 5.71, 22.198], [-16.075, 4.996, 22.198], [-14.426, -3.57, 22.198], [-13.739, 8.566, 22.198], [-12.09, -0.001, 22.198]]}, "structure_relaxed_by_DFT": {"cell_angstrom": [[-4.534, 7.853, 0.0], [-7.556, -7.853, 0.0], [0.0, 0.0, 27.698]], "elements": ["Ti", "Ti", "Ti", "Ti", "Ti", "Ti", "Ti", "Ti", "Ti", "Ti", "Ti", "Ti", "B", "B", "B", "B", "B", "B", "B", "B", "B", "B", "B", "B", "B", "B", "B", "B", "B", "B", "B", "B", "B", "B", "B", "B", "Ti", "Ti", "Ti", "Ti", "Ti", "Ti", "Ti", "Ti", "Ti", "Ti", "Ti", "Ti", "B", "B", "B", "B", "B", "B", "B", "B", "B", "B", "B", "B", "B", "B", "B", "B", "B", "B", "B", "B", "B", "B", "B", "B", "Ti", "Ti", "Ti", "Ti", "Ti", "Ti", "Ti", "Ti", "Ti", "Ti", "Ti", "Ti", "B", "B", "B", "B", "B", "B", "B", "B", "B", "B", "B", "B", "B", "B", "B", "B", "B", "B", "B", "B", "B", "B", "B", "B", "Ti", "Ti", "Ti", "Ti", "Ti", "Ti", "Ti", "Ti", "Ti", "Ti", "Ti", "N", "N", "N", "N", "N", "N", "N", "N", "N", "N", "N", "Ti", "Ti", "Ti", "Ti", "Ti", "Ti", "Ti", "Ti", "Ti", "Ti", "Ti", "N", "N", "N", "N", "N", "N", "N", "N", "N", "N", "N", "Ti", "Ti", "Ti", "Ti", "Ti", "Ti", "Ti", "Ti", "Ti", "Ti", "Ti", "N", "N", "N", "N", "N", "N", "N", "N", "N", "N", "N", "Ti", "Ti", "Ti", "Ti", "Ti", "Ti", "Ti", "Ti", "Ti", "Ti", "Ti", "N", "N", "N", "N", "N", "N", "N", "N", "N", "N", "N"], "positions_angstrom": [[-9.04, -0.16, 13.393], [-7.676, 2.599, 13.554], [-6.018, 5.343, 13.467], [-7.403, -2.639, 13.558], [-6.045, 0.0, 13.415], [-4.688, 2.638, 13.559], [-10.509, -2.578, 13.414], [-6.074, -5.344, 13.468], [-4.416, -2.6, 13.554], [-3.05, 0.16, 13.393], [-9.138, -5.275, 13.414], [-12.091, 0.001, 13.343], [-9.034, -1.774, 11.86], [-7.561, 0.859, 11.882], [-6.064, 3.507, 11.937], [-7.55, -4.369, 11.912], [-6.02, -1.757, 11.907], [-4.56, 0.901, 11.841], [-3.043, 3.503, 11.9], [-10.573, 0.85, 11.869], [-4.53, -4.372, 11.928], [-3.022, -1.722, 11.901], [-1.53, 0.893, 11.804], [-4.522, 6.108, 11.872], [-7.53, -0.901, 11.841], [-6.071, 1.757, 11.907], [-4.54, 4.37, 11.912], [-6.026, -3.507, 11.937], [-4.529, -0.859, 11.882], [-3.056, 1.775, 11.86], [-9.048, -3.502, 11.9], [-9.069, 1.723, 11.901], [-7.561, 4.372, 11.927], [-1.517, -0.849, 11.87], [-7.568, -6.108, 11.872], [-10.561, -0.893, 11.804], [-9.058, -0.004, 10.254], [-7.564, 2.622, 10.287], [-6.047, 5.236, 10.278], [-7.536, -2.635, 10.268], [-6.045, 0.0, 10.256], [-4.554, 2.636, 10.268], [-3.018, 5.222, 10.263], [-6.043, -5.236, 10.278], [-4.526, -2.622, 10.287], [-3.032, 0.004, 10.254], [-1.516, 2.631, 10.263], [-0.0, 0.0, 10.256], [-9.068, -1.745, 8.652], [-7.556, 0.872, 8.652], [-6.045, 3.49, 8.652], [-7.556, -4.363, 8.652], [-6.045, -1.745, 8.652], [-4.534, 0.872, 8.652], [-3.022, 3.49, 8.652], [-10.579, 0.872, 8.652], [-4.534, -4.363, 8.652], [-3.022, -1.745, 8.652], [-1.511, 0.872, 8.652], [-4.534, 6.108, 8.652], [-7.556, -0.872, 8.652], [-6.045, 1.745, 8.652], [-4.534, 4.363, 8.652], [-6.045, -3.49, 8.652], [-4.534, -0.872, 8.652], [-3.022, 1.745, 8.652], [-9.068, -3.49, 8.652], [-9.068, 1.745, 8.652], [-7.556, 4.363, 8.652], [-1.511, -0.872, 8.652], [-7.556, -6.108, 8.652], [-10.579, -0.872, 8.652], [-9.068, 0.0, 6.996], [-7.556, 2.618, 6.996], [-6.045, 5.235, 6.996], [-7.556, -2.618, 6.996], [-6.045, 0.0, 6.996], [-4.534, 2.618, 6.996], [-3.022, 5.235, 6.996], [-6.045, -5.235, 6.996], [-4.534, -2.618, 6.996], [-3.022, 0.0, 6.996], [-1.511, 2.618, 6.996], [0.0, 0.0, 6.996], [-9.068, -1.745, 5.5], [-7.556, 0.872, 5.5], [-6.045, 3.49, 5.5], [-7.556, -4.363, 5.5], [-6.045, -1.745, 5.5], [-4.534, 0.872, 5.5], [-3.022, 3.49, 5.5], [-10.579, 0.872, 5.5], [-4.534, -4.363, 5.5], [-3.022, -1.745, 5.5], [-1.511, 0.872, 5.5], [-4.534, 6.108, 5.5], [-7.556, -0.873, 5.5], [-6.045, 1.745, 5.5], [-4.534, 4.363, 5.5], [-6.045, -3.49, 5.5], [-4.534, -0.873, 5.5], [-3.022, 1.745, 5.5], [-9.068, -3.49, 5.5], [-9.068, 1.745, 5.5], [-7.556, 4.363, 5.5], [-1.511, -0.873, 5.5], [-7.556, -6.108, 5.5], [-10.579, -0.873, 5.5], [-14.989, -0.81, 15.799], [-10.44, 6.428, 15.827], [-9.735, 3.622, 15.817], [-12.556, 2.951, 15.814], [-15.365, 2.042, 15.795], [-18.275, 1.424, 15.827], [-13.351, 5.81, 15.795], [-16.16, 4.902, 15.815], [-14.447, -3.623, 15.817], [-13.727, 8.662, 15.799], [-12.091, -0.0, 15.902], [-16.222, -2.467, 15.727], [-11.573, 4.73, 15.77], [-10.882, 1.852, 15.685], [-13.609, 0.922, 14.855], [-16.623, 0.545, 14.848], [-12.092, 7.309, 14.849], [-14.358, 3.926, 15.478], [-17.142, 3.123, 15.77], [-7.96, 2.466, 15.727], [-15.106, 6.93, 14.856], [-13.3, -1.852, 15.685], [-13.267, -1.792, 17.864], [-16.162, -2.466, 17.862], [-8.019, 2.466, 17.861], [-10.914, 1.792, 17.865], [-13.824, 1.068, 18.024], [-16.688, 0.34, 18.02], [-11.508, 4.684, 17.877], [-14.358, 3.926, 17.86], [-17.207, 3.169, 17.877], [-12.028, 7.512, 18.02], [-14.892, 6.785, 18.024], [-14.984, -0.726, 17.899], [-10.326, 6.425, 17.922], [-9.751, 3.585, 17.906], [-12.628, 2.873, 17.908], [-15.5, 2.134, 17.918], [-18.389, 1.427, 17.923], [-13.216, 5.718, 17.918], [-16.087, 4.98, 17.908], [-14.43, -3.585, 17.906], [-13.731, 8.579, 17.899], [-12.091, 0.0, 17.909], [-14.976, -0.714, 20.056], [-10.305, 6.425, 20.056], [-9.755, 3.569, 20.056], [-12.64, 2.855, 20.056], [-15.526, 2.141, 20.056], [-18.411, 1.428, 20.056], [-13.19, 5.711, 20.056], [-16.075, 4.997, 20.056], [-14.426, -3.57, 20.056], [-13.74, 8.566, 20.056], [-12.091, -0.0, 20.056], [-16.144, -2.499, 20.056], [-11.473, 4.64, 20.056], [-10.923, 1.784, 20.056], [-13.808, 1.07, 20.056], [-16.693, 0.357, 20.056], [-12.022, 7.496, 20.056], [-14.358, 3.926, 20.056], [-17.243, 3.212, 20.056], [-8.038, 2.498, 20.056], [-14.907, 6.782, 20.056], [-13.259, -1.785, 20.056], [-13.259, -1.785, 22.168], [-16.144, -2.499, 22.168], [-8.038, 2.498, 22.168], [-10.923, 1.784, 22.168], [-13.808, 1.07, 22.168], [-16.693, 0.357, 22.168], [-11.473, 4.64, 22.168], [-14.358, 3.926, 22.168], [-17.243, 3.212, 22.168], [-12.022, 7.496, 22.168], [-14.907, 6.782, 22.168], [-14.976, -0.714, 22.168], [-10.305, 6.425, 22.168], [-9.755, 3.569, 22.168], [-12.64, 2.855, 22.168], [-15.526, 2.141, 22.168], [-18.411, 1.428, 22.168], [-13.19, 5.711, 22.168], [-16.075, 4.997, 22.168], [-14.426, -3.57, 22.168], [-13.74, 8.566, 22.168], [-12.091, -0.0, 22.168]]}, "notes_on_the_results": {"warnings": ["The first layer has been pulled out of shape. For 4 of its 11 N, the nearest atom of the film's other layers is 3.18 Å away, against 2.11 Å as it was laid. Parting the film just behind that layer wasn't calculated."]}, "run_times": ["search of a film's placings with PET-MAD (196 atoms): 208 s on 16 vCPUs (AMD EPYC).", "r²SCAN+rVV10 relaxation of a slab, 5 runs (88 to 196 atoms): 41 to 880 s each on 16 vCPUs (AMD EPYC, Intel Xeon)."]}